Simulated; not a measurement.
{"material": "amorphous SiO₂/largely crystalline HfO₂ with an oxide layer of 75% Pm and 25% Pb", "family": "dipole layers between amorphous silica and largely crystalline hafnia", "design": {"dopant": "Pm", "codopant": "Pb", "share": 25}, "added_cations_1e14_per_cm2": {"Pb": 1.81, "Pm": 5.44}, "method": "Learned potentials made this structure. NEP89 quenched the two films, and PET-MAD relaxed them, and then, with every mass set to 25 u, melted the middle of the stack at 5000 K, held it at 3200 K for 4.5 ps, cooled it to 1400 K in 9 ps and then to 100 K, and relaxed it. r²SCAN in our DFT code at 500 eV (PAW, Γ point, dipole correction) then relaxed it for up to 12 steps, towards 0.12 eV/Å. Atoms tagged 0 stayed where the potentials put them, and those tagged 2 moved as one body. The undoped stacks' and crystalline oxides' values were calculated beforehand in our DFT code, with the same PAW files. A threshold shift is the vacuum step of a blank, which is the same stack with a layer of HfO₂, less this stack's. The learned potential is poor for open 4f shells, so it melted La in place of Pm, and only the DFT relaxation tells the two apart. There Pm is trivalent, with its 4f electrons held in the core, so their levels are left out of the gap.", "check_against_measurements": "This method missed its check: for six elements, differences between mean shifts were 0.32 V off, where 0.25 was allowed and predicting no change gives 0.44. That supports a large change's direction, and not its size. The other quantities are unchecked. No measured shift was compared for Pb. No measured shift was compared for Pm.", "limits": "There is no silicon channel, gate metal or fixed charge, and the layer was put at the interface by hand. The potentials have no explicit long-range electrostatics. PET-MAD's energies favour large dipoles more than r²SCAN's do, so it probably exaggerates differences between layers. The slab's free faces can set its gap. The melt's height is fixed by an assumed volume for each oxide, which the added thickness mostly repeats.", "note": "This is one small glass. Its step scatters from glass to glass by 0.6 to 1.2 V, depending on the layer, so only the mean of many is a prediction. A state's shares are as our DFT code divides it among the atoms, and another division would give other shares.", "caution": "Some of these results are doubtful; see the notes after them.", "zero_of_the_shifts": "The blank only adds HfO₂ to HfO₂, which should shift nothing, yet its vacuum step lies 0.26 ± 0.05 V from that of the stack with no layer, for an unknown cause. So the zero of these shifts is unsure by about that much, and those from the blank were mostly more negative than the measured ones.", "threshold_shift_of_all_cells_V": {"mean": -0.621, "standard_error": 0.069, "cells": 128, "mean_from_the_stack_with_no_layer": -0.356}, "r2SCAN": {"vacuum_step_hafnia_less_silica_eV": -0.85, "slab_gap_eV": 4.181, "highest_filled_state_shares": {"O": 0.72, "Si": 0.0, "Hf": 0.04, "Pb": 0.22, "Pm": 0.0}, "lowest_empty_state_shares": {"O": 0.44, "Si": 0.03, "Hf": 0.05, "Pb": 0.43, "Pm": 0.06}, "threshold_shift_V": -0.694, "largest_force_left_eV_per_angstrom": 0.292, "dopants": {"Pb": {"effective_coordination_number": 4.03, "oxygen_bond_angstrom": 2.396, "share_of_its_oxygens_on_Si": 0.44, "share_of_its_oxygens_on_Hf": 0.78}, "Pm": {"effective_coordination_number": 5.74, "oxygen_bond_angstrom": 2.406, "share_of_its_oxygens_on_Si": 0.48, "share_of_its_oxygens_on_Hf": 0.56}}, "Si_O_Si_bridges": 41, "oxygens_on_one_Si": 14, "O_O_bonds": 0}, "structure_from_the_learned_potentials": {"cell_angstrom": [10.5, 10.5, 29.0], "elements": "O Si Si Si O O O Si O O O O O O O Si O O Si Si O O Si O O Si O O Si O Si O Si O Si O O O Si O O O O O Si Si O O O Si O O O O Si O O Si O O O O O Si O Si O Si Si Si O O O O O Hf O Hf O O Hf Hf Hf Hf Hf O O O Hf O O O O Hf O Hf O O O O O O O O O O O O O Hf O Hf Hf O Hf Hf O O O O Hf Hf O O O Hf O O Hf O Hf Hf Hf O O O Hf O O O O Hf O O O Pb O Pm Pm O O O Pm Pm O O Pb Pm O Pm O O O", "tags": "1110101001101010110001001000111010000111111011110110101010000101001110101111211111112121212222212212122212221221222111112111222111222211221221211111111111111111111", "positions_angstrom": [[9.054, 8.169, 15.705], [6.297, 9.328, 10.264], [1.622, 7.935, 11.819], [6.634, 8.382, 7.273], [7.907, 2.16, 12.373], [3.826, 2.789, 8.588], [8.639, 7.142, 10.284], [9.465, 2.589, 8.041], [0.504, 2.255, 7.577], [6.699, 8.176, 11.362], [0.64, 7.725, 10.584], [0.215, 10.23, 7.535], [4.67, 9.282, 10.465], [9.564, 5.928, 5.854], [3.516, 2.28, 11.191], [0.152, 10.073, 5.899], [0.362, 2.902, 11.528], [6.425, 2.906, 10.348], [8.408, 1.641, 5.604], [4.251, 2.934, 7.048], [5.741, 6.997, 7.275], [10.471, 2.17, 18.264], [5.97, 5.375, 7.196], [7.142, 5.053, 6.132], [8.224, 6.716, 13.039], [5.689, 0.572, 5.866], [8.088, 7.968, 6.73], [10.138, 7.206, 8.164], [10.404, 1.598, 10.674], [2.374, 9.417, 11.853], [6.114, 4.484, 10.173], [8.391, 1.663, 7.239], [3.484, 3.418, 10.036], [6.766, 9.087, 8.715], [2.854, 0.858, 5.912], [1.548, 0.157, 5.24], [4.211, 0.313, 5.196], [1.119, 0.959, 9.767], [10.098, 6.801, 9.733], [9.931, 0.508, 11.728], [4.52, 4.61, 10.452], [6.209, 6.163, 15.798], [2.064, 4.15, 10.029], [4.683, 4.481, 6.749], [10.267, 8.438, 16.729], [3.878, 8.706, 11.742], [6.837, 5.483, 11.195], [9.309, 2.176, 9.604], [3.076, 2.492, 5.987], [6.695, 1.76, 11.437], [10.342, 5.252, 10.158], [6.43, 4.784, 8.632], [1.304, 7.568, 13.359], [9.149, 4.119, 7.644], [7.668, 6.854, 11.541], [2.651, 0.53, 7.522], [3.193, 1.04, 13.595], [9.586, 7.378, 6.631], [9.504, 0.503, 5.206], [8.792, 3.213, 5.205], [6.974, 1.133, 5.016], [3.696, 3.592, 13.54], [6.045, 9.573, 6.36], [3.932, 2.176, 12.765], [5.433, 1.809, 6.903], [8.686, 4.574, 6.151], [9.178, 1.29, 14.37], [9.568, 0.082, 13.286], [0.868, 4.399, 11.096], [1.196, 0.878, 8.156], [6.749, 0.314, 10.725], [10.424, 8.464, 5.733], [6.751, 7.967, 18.18], [1.496, 2.641, 20.383], [5.747, 3.012, 15.602], [6.774, 9.155, 19.845], [10.201, 1.278, 22.169], [1.969, 5.973, 17.382], [4.935, 8.225, 20.307], [8.412, 7.738, 20.339], [3.129, 3.664, 19.645], [10.262, 3.563, 19.766], [10.217, 9.004, 19.92], [6.903, 3.751, 19.749], [6.701, 5.057, 23.558], [6.657, 0.403, 15.229], [4.952, 9.009, 23.922], [8.7, 4.979, 19.729], [4.952, 7.641, 22.452], [8.788, 5.563, 16.887], [3.196, 3.806, 21.972], [6.701, 6.525, 22.163], [10.204, 3.806, 21.975], [10.2, 5.055, 23.561], [3.199, 1.277, 22.167], [8.219, 6.534, 18.566], [4.948, 3.76, 23.922], [1.453, 9.006, 23.924], [8.646, 10.18, 19.581], [10.2, 6.525, 22.168], [4.996, 3.082, 20.216], [1.453, 3.759, 23.934], [1.45, 0.948, 23.984], [8.451, 0.952, 23.983], [6.098, 0.238, 18.961], [8.447, 6.204, 23.981], [6.708, 3.804, 21.975], [4.952, 0.95, 23.976], [3.529, 6.263, 15.868], [4.951, 2.391, 22.451], [6.708, 9.054, 21.969], [4.991, 7.067, 17.147], [1.45, 7.64, 22.449], [1.45, 6.202, 23.982], [8.451, 7.642, 22.45], [3.039, 8.801, 19.738], [9.894, 7.812, 18.224], [2.237, 1.159, 16.065], [5.56, 1.818, 12.694], [1.402, 7.753, 20.351], [10.201, 10.302, 23.555], [1.603, 0.854, 18.025], [8.222, 3.786, 14.967], [3.266, 10.08, 18.206], [3.202, 6.526, 22.167], [6.703, 10.306, 23.554], [10.203, 9.055, 21.968], [8.468, 2.542, 20.325], [7.055, 4.439, 16.472], [3.216, 7.377, 18.283], [1.45, 2.393, 22.458], [8.453, 2.395, 22.456], [3.2, 10.302, 23.554], [8.456, 3.76, 23.933], [3.116, 2.255, 18.242], [1.196, 4.853, 18.964], [3.2, 5.055, 23.559], [6.704, 1.277, 22.164], [1.265, 10.239, 19.721], [4.952, 6.202, 23.984], [8.454, 9.009, 23.925], [7.262, 2.094, 14.309], [3.2, 9.054, 21.967], [3.625, 4.782, 17.996], [4.918, 8.785, 16.183], [8.544, 1.017, 17.752], [7.136, 2.932, 17.938], [2.522, 9.538, 14.674], [6.861, 8.591, 14.495], [0.977, 7.451, 16.233], [3.135, 7.205, 11.477], [0.549, 10.294, 13.922], [3.182, 5.846, 13.567], [3.436, 3.373, 16.075], [0.306, 9.93, 17.054], [1.439, 4.714, 15.822], [0.85, 2.136, 14.349], [9.841, 5.966, 14.711], [4.504, 8.606, 13.225], [5.112, 0.546, 17.077], [8.4, 9.538, 13.212], [6.449, 5.384, 18.436], [1.21, 5.104, 12.489]]}, "structure_after_r2SCAN": {"cell_angstrom": [10.5, 10.5, 29.0], "elements": "O Si Si Si O O O Si O O O O O O O Si O O Si Si O O Si O O Si O O Si O Si O Si O Si O O O Si O O O O O Si Si O O O Si O O O O Si O O Si O O O O O Si O Si O Si Si Si O O O O O Hf O Hf O O Hf Hf Hf Hf Hf O O O Hf O O O O Hf O Hf O O O O O O O O O O O O O Hf O Hf Hf O Hf Hf O O O O Hf Hf O O O Hf O O Hf O Hf Hf Hf O O O Hf O O O O Hf O O O Pb O Pm Pm O O O Pm Pm O O Pb Pm O Pm O O O", "tags": "1110101001101010110001001000111010000111111011110110101010000101001110101111211111112121212222212212122212221221222111112111222111222211221221211111111111111111111", "positions_angstrom": [[9.374, 8.302, 15.504], [6.28, 9.291, 10.244], [1.562, 7.998, 11.741], [6.634, 8.382, 7.273], [8.091, 2.054, 12.148], [3.826, 2.789, 8.588], [8.537, 7.056, 10.154], [9.465, 2.589, 8.041], [0.504, 2.255, 7.577], [6.696, 8.156, 11.349], [0.49, 7.812, 10.584], [0.215, 10.23, 7.535], [4.653, 9.203, 10.355], [9.564, 5.928, 5.854], [3.564, 2.216, 11.137], [0.152, 10.073, 5.899], [0.36, 2.924, 11.472], [6.522, 2.887, 10.205], [8.408, 1.641, 5.604], [4.251, 2.934, 7.048], [5.741, 6.997, 7.275], [10.764, 2.454, 17.772], [5.97, 5.375, 7.196], [7.142, 5.053, 6.132], [8.329, 6.748, 12.93], [5.689, 0.572, 5.866], [8.088, 7.968, 6.73], [10.138, 7.206, 8.164], [10.455, 1.587, 10.662], [2.387, 9.437, 11.78], [6.144, 4.455, 10.163], [8.391, 1.663, 7.239], [3.499, 3.406, 10.041], [6.766, 9.087, 8.715], [2.854, 0.858, 5.912], [1.548, 0.157, 5.24], [4.211, 0.313, 5.196], [1.182, 0.984, 9.752], [10.048, 6.807, 9.712], [10.186, 0.458, 11.739], [4.562, 4.562, 10.474], [6.482, 6.405, 15.393], [2.11, 4.192, 10.096], [4.683, 4.481, 6.749], [10.628, 8.638, 16.444], [3.84, 8.638, 11.614], [6.838, 5.435, 11.229], [9.331, 2.11, 9.587], [3.076, 2.492, 5.987], [6.796, 1.755, 11.294], [10.36, 5.271, 10.107], [6.43, 4.784, 8.632], [1.301, 7.589, 13.272], [9.149, 4.119, 7.644], [7.658, 6.829, 11.486], [2.651, 0.53, 7.522], [3.501, 1.034, 13.558], [9.586, 7.378, 6.631], [9.504, 0.503, 5.206], [8.792, 3.213, 5.205], [6.974, 1.133, 5.016], [3.736, 3.673, 13.373], [6.045, 9.573, 6.36], [4.072, 2.229, 12.686], [5.433, 1.809, 6.903], [8.686, 4.574, 6.151], [9.328, 1.305, 14.26], [9.787, 0.034, 13.283], [0.843, 4.42, 11.08], [1.196, 0.878, 8.156], [6.706, 0.274, 10.691], [10.424, 8.464, 5.733], [7.157, 8.2, 17.626], [1.888, 2.766, 19.79], [5.873, 3.121, 15.338], [7.15, 9.364, 19.331], [10.586, 1.483, 21.641], [2.264, 6.291, 16.983], [5.328, 8.392, 19.783], [8.788, 7.937, 19.796], [3.518, 3.934, 19.195], [10.604, 3.818, 19.268], [10.613, 9.224, 19.344], [7.265, 3.997, 19.264], [7.086, 5.262, 23.029], [6.848, 0.464, 14.964], [5.338, 9.214, 23.394], [9.055, 5.205, 19.222], [5.338, 7.846, 21.923], [9.048, 5.664, 16.391], [3.582, 4.011, 21.444], [7.086, 6.729, 21.635], [10.59, 4.011, 21.446], [10.586, 5.26, 23.032], [3.584, 1.482, 21.638], [8.578, 6.742, 18.038], [5.334, 3.964, 23.394], [1.839, 9.21, 23.395], [8.985, 10.387, 19.203], [10.585, 6.73, 21.639], [5.374, 3.329, 19.74], [1.838, 3.963, 23.406], [1.836, 1.153, 23.456], [8.836, 1.157, 23.455], [6.436, 0.449, 18.48], [8.833, 6.408, 23.453], [7.093, 4.009, 21.446], [5.337, 1.155, 23.448], [3.805, 6.546, 15.496], [5.337, 2.596, 21.922], [7.094, 9.259, 21.44], [5.291, 7.218, 16.845], [1.836, 7.845, 21.921], [1.835, 6.407, 23.453], [8.837, 7.847, 21.921], [3.399, 9.037, 19.302], [10.454, 7.69, 17.818], [2.402, 1.408, 15.905], [5.72, 2.003, 12.572], [1.772, 7.956, 19.842], [10.586, 10.507, 23.026], [1.951, 1.222, 17.929], [8.373, 3.906, 14.526], [3.496, 10.293, 17.762], [3.588, 6.731, 21.639], [7.089, 10.51, 23.025], [10.588, 9.259, 21.439], [8.834, 2.765, 19.81], [7.262, 4.622, 16.015], [3.553, 7.569, 17.915], [1.836, 2.598, 21.93], [8.838, 2.6, 21.928], [3.586, 10.506, 23.025], [8.842, 3.965, 23.405], [3.609, 2.467, 17.857], [1.587, 5.061, 18.524], [3.585, 5.259, 23.03], [7.09, 1.481, 21.636], [1.693, 10.483, 19.514], [5.338, 6.407, 23.456], [8.84, 9.213, 23.396], [7.441, 2.14, 14.069], [3.586, 9.258, 21.438], [3.963, 5.039, 17.526], [5.136, 8.979, 15.899], [8.823, 1.208, 17.351], [7.5, 3.19, 17.476], [2.85, 9.528, 14.531], [7.134, 8.645, 14.453], [1.51, 7.983, 15.891], [3.014, 7.19, 11.32], [0.742, 10.29, 14.007], [3.1, 5.913, 13.429], [3.621, 3.535, 15.781], [0.43, 10.057, 17.211], [1.713, 5.087, 15.364], [1.022, 2.144, 14.238], [10.049, 6.059, 14.32], [4.474, 8.468, 13.083], [5.304, 0.727, 16.69], [8.636, 9.486, 13.095], [6.739, 5.642, 18.003], [1.059, 5.136, 12.492]]}, "notes_on_the_results": {"known_limit": "Where our DFT code holds a lanthanide's 4f shell in the core, it uses pslibrary's PAW files with an added f projector. That projector was set by agreement with VASP, so a repeat in VASP isn't wholly independent. "}, "run_times": ["melt and quench of 2 cells with the learned potential PET-MAD, 64 runs (163 atoms): 2,333 to 4,987 s each on 4 vCPUs (AMD EPYC, Intel Xeon).", "r²SCAN relaxation in our DFT code, 128 runs (163 atoms): 156 to 1,598 s each on 16 vCPUs (AMD EPYC, Intel Xeon).", "HSE06 single point in our DFT code, 4 runs (163 atoms): 1,265 to 1,348 s each on 16 vCPUs (AMD EPYC, Intel Xeon)."]}